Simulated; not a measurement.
{"formula": "MgZnO2", "space_group": "Pmc2_1", "property": "point defect", "of": {"defect": "Mg on Zn's site"}, "method": {"name": "DD-RSH-CAM supercell at one k-point, with the atoms relaxed from where r²SCAN left them after a search in PBEsol, and corrected for its size, with r²SCAN's changes of energy in a larger supercell of 160 atoms", "program": "VASP 6.6.1, with our DFT code for the band gap and the permittivities, and pydefect 0.10.1 for the correction", "known_error": "This sort of defect wasn't checked systematically, but donors' levels deeper than 0.1 eV were 0.4 eV from measured ones on average, and anion vacancies' 0.2 eV; those tests had no larger supercell and no relaxation in the hybrid."}, "notes": ["Charges from +2 to −2 were calculated, in a supercell of 64 atoms whose images lie 10.0 Å apart. There, at one mean-value k-point, away from Γ, VASP relaxed 23 defect structures with PBEsol, and then, with r²SCAN, the best at each charge that the defect held. A relaxation stops, often at its first step in the second functional, once it is predicted to gain under 4 meV more in the first or 8 meV in the second, and that gain is counted. One that runs out of steps may have up to 50 meV left. The size correction (after Kumagai and Oba) uses a static permittivity of 6.5 to 7.7 by axis.", "An electron that might trap itself beside it wasn't sought. This Mg has no valence electron left to give once the defect's charge is 0, so at +2 the further holes are on the host's atoms, some of which may have formed a new bond. Only the nearest neighbours are listed, so longer bonds may be left out.", "In our tests on nine oxides of Zn, Cd or main-group metals, DD-RSH-CAM's gap was always wider than the measured one, by 0.7 eV on average. So this gap may be too wide, and levels may lie nearer one edge or both than is given.", "The remaining notes are on the crystal's structure and ground state.", "The gap in r²SCAN is typically 20 to 30% too narrow, by our tests."], "caution": "Some of these results are doubtful; see the notes after them.", "structure": {"cell": {"a": 3.265, "b": 5.614, "c": 5.153}, "sites": [["Mg", "2a", 0, 0.1706, 0], ["Zn", "2b", 0.5, 0.3329, 0.5002], ["O", "2a", 0, 0.1638, 0.6163], ["O", "2b", 0.5, 0.3324, 0.1146]], "relaxed_in": "r²SCAN", "starting_structure": "an ordered model of a disordered alloy, made by putting other elements into a structure from the Materials Project or the Crystallography Open Database and relaxing it with the learned potential PET-OMat"}, "values": {"host_band_gap_eV": 5.74, "stable_charges": null, "transition_levels": [{"charges": "+2/0", "above_valence_band_eV": null, "below_conduction_band_eV": null}]}, "ground_state": {"method": "r²SCAN", "program": "our DFT code", "energy_above_hull_meV_per_atom": 51, "magnetic_order": "none"}, "notes_on_the_results": {"notes": ["VASP then relaxed the perfect cell and two of the defect's structures in DD-RSH-CAM, on the same lattice. The perfect cell's atoms moved by up to 0.01 Å, which gained 0.01 eV, and the defect's structures were given the same moves beforehand. The valence-band top is the perfect cell's highest level, moved by r²SCAN's step from its k-point to the true top. The gap of 5.74 eV is DD-RSH-CAM's by our DFT code on r²SCAN's structure, plus the 0.01 eV by which relaxing widened it at the cell's k-point. DD-RSH-CAM's share of exact exchange falls from 100% at short range to 30% at long range, which is the inverse of the crystal's electronic permittivity, and is half way between at 0.3 Å.", "With r²SCAN, VASP also relaxed the states that are stable or nearly so in a larger supercell, of 160 atoms whose images lie 13.1 Å apart, and corrected them likewise. That changed their energies by 0.00 eV at 0. DD-RSH-CAM wasn't run in that cell, and its energies at those charges are given the same changes.", "As the Fermi level rises through the gap, the defect's charge seems to go from +2 to 0. (+2/0) isn't settled: at a charge of +1, no state was found that holds its electron, but with a calculated band mass of 0.3 free-electron masses that would be bound too tightly for a hydrogen-like model. Whatever that state's energy, the charges +2 and 0 cross 0.76 eV above the valence-band top and 4.98 eV below the conduction-band bottom. The charge of 0 may not be stable at all, since the state at a charge of +1 may lie lower. No negative state was found to be stable in the gap.", "Counting from the valence-band top, the study from r²SCAN's energies, in HSE06's gap of 3.9 eV, has no level in the gap.", "At a charge of 0, it has 4 O at 1.96 Å, where Zn had 4 O at 1.98 Å. At a charge of +2, it has 4 O at 1.87 to 1.95 Å, where Zn had 4 O at 1.98 Å, and lies 0.3 Å off the site, and 2 O atoms have moved 1.0 Å off their sites.", "The defect's own relaxation in DD-RSH-CAM gained 0.07 eV at +2 and 0.01 eV at 0.", "Another form of this crystal is 1 meV per atom lower, so this one may be unstable to a distortion that this supercell can't hold."]}, "run_times": {"this_property": ["Our DFT code, r²SCAN DFPT permittivity and Born charges with their ground state (8 atoms, 160 k-points, further k-points of its own for the field's response): 12 s on 16 vCPUs (AMD EPYC).", "Our DFT code, RPA@r²SCAN dielectric matrix at one q-point with its ground state (8 atoms, 4 k-points, 848 empty bands, 150 eV screening cutoff): 17 s on 4 vCPUs (AMD EPYC).", "Our DFT code, DD-RSH-CAM single point (8 atoms, 108 k-points): 22 s on 16 vCPUs (AMD EPYC).", "Our DFT code, DD-RSH-CAM's screened stand-in single point with band energies (8 atoms, 108 k-points, bands at 4 k-points): 39 s on 16 vCPUs (AMD EPYC).", "Our DFT code, r²SCAN single point (8 atoms, 90 k-points): 12 s on 4 vCPUs (Intel Xeon).", "Our DFT code, HSE06 single point with band energies (8 atoms, 108 k-points, bands at 4 k-points): 38 s on 16 vCPUs (AMD EPYC).", "Our DFT code, r²SCAN single point with band energies (8 atoms, 250 k-points, bands at 4 k-points): 14 s on 4 vCPUs (Intel Xeon).", "Our DFT code, r²SCAN DFPT Γ-point phonons, permittivity and Born charges with their ground state (8 atoms, 160 k-points, further k-points of its own for the field's response): 16 s on 16 vCPUs (AMD EPYC).", "pydefect, finite-size charge corrections, 25 runs: 2 to 4 s each on 4 vCPUs (AMD EPYC), summing to 56 s.", "Its runs, timed or not, include those on the perfect crystal, and the semilocal search for the defect's structures."]}}